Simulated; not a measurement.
{"film": "amorphous In–Zn oxide (In:Zn = 5:1)", "defect": "an added O₂ molecule", "series": "O₂ molecules in amorphous In–Zn oxide (In:Zn = 5:1), from site to site", "method": "Plane-wave PAW DFT in our DFT code, at the one k-point (¼, ¼, ¼) and at the film's own fixed lattice. r²SCAN found the structures, with the middle of a smooth cutoff at 330 eV in the searches and then at 540 eV. HSE06, DD-PBE0 and HISS are single points at those structures, at 510 eV. DD-PBE0 has 1/ε∞ = 0.244 of exact exchange, by the film's calculated ε∞, and HISS is a double range-separated hybrid. An even number of electrons was relaxed without spin, and then tested for a lower magnetic state in r²SCAN, but not in the hybrids. \"HSE06, relaxed\" is no single point, but has each structure converged again in HSE06. At each charge DFT relaxed starting structures about the site. Where a first round of those gave a form of the wanted sort, with an even number of electrons, a learned potential proposed more. The lowest form of that sort was taken, which needn't be the lowest in the cell. Where hops were searched, it then settled, step by step, into any lower minimum that it reaches with its charge kept, either over less than 0.2 eV or, if that minimum is no hop away, by a way no higher than its lowest hop. The film wasn't annealed about it. The two added O stay bonded: as a molecule at 0, a superoxide at −1 and a peroxide at −2. Unlike other even forms, the molecule was relaxed with spin, as a triplet, and has to keep at least 1.4 of its spin of 2 on its own atoms. Two separate added O may lie lower, and so may the charge −4, as two oxide ions. The first starts lay within about 3.5 Å of the chosen O, and were followed wherever they relaxed to. No dispersion correction was added, which would lower a molecule's energy in the film. Its turning and rattling are treated as harmonic vibrations, which is crude in a wide void. A formation energy has the Fermi level at the same method's conduction edge, counts O from ½O₂ at rest, and has Kumagai and Oba's correction for a charge's images. A level (q/q′) is the Fermi level at which those charges' lowest forms tie. Unless they say otherwise, levels are counted from the same method's conduction edge in the perfect cell, with its atoms at rest, so a positive one is in the band. The valence edge is that cell's highest filled level, and a level under it means that the holes would rather be in the band. Two charges' forms may lie at different places, and what is calculated from both then includes the energy of that move. The edges are from a 2×2×2 mesh through Γ. Electrons that spread over more than a quarter of the atoms are the band's, and give no value. Atoms' charges and spins, lengths and harmonic wavenumbers are r²SCAN's, the last with all but the defect's own atoms held. A free energy adds the ideal gases, those atoms' modes and an O₂'s spin states, less the chosen O's three modes for each O of the film that those atoms include or replace, and no other change in the film's vibrations or edges. To see whether the glass itself had relaxed, each of r²SCAN's forms was undone and relaxed, which can miss a gain. A form one hop away wasn't, and may include one. It's the end of a hop that was recorded, and others may end lower. In, Ga and Zn count as bonded to O, F or N within 2.65, 2.35 and 2.5 Å, and to Cl within 0.35 more. Two anions are bonded within 2.1 Å, or 2.3 with Cl. A metal's count of O leaves out an added O₂. Its bond to O is broken or made if it passes that length by 0.15 Å on both sides. Coordinates are in Å from the middle of the defect's anions, or from the O that has most of a lone hole, as are a form's distances to the chosen site and to other forms. The film's change leaves out any atom that is added or taken out, with its bonds.", "film's_making": "The film is modelled by 7 cubic, periodic and stoichiometric cells of 174 atoms, with no surface and no hydrogen of their own. A learned potential cooled each from a melt, at 30 K/ps from 1,900 to 700 K, at no pressure. Most compositions were cooled more slowly, but those like this one then tend to crystallise. 1 more of this film's cells was dropped for beginning to crystallise. r²SCAN relaxed the cells to zero pressure, though a cube keeps a shear stress of about 1 GPa, and aged them: it put a vacancy (neutral, and +2) or a proton at each O, or a hydride beside each metal atom, relaxed, undid that and relaxed again, and kept any form that was over 0.04 eV lower with no O–O or metal–metal bond. A wider search can still find lower ones. A sputtered or ALD film isn't made so, and its structure may differ.", "known_errors": "At 30 sites of ten such defects in three compositions, r²SCAN's search was repeated with up to twice the starts and other random shakes. Of their 55 forms, 51 kept their energy within 0.05 eV. The other four differed by 0.3 to 0.5 eV (20 to 35% of r²SCAN's mean gap), two each way, so a search can miss a lower form. In cells four times as large, relaxed again in r²SCAN at the lower cutoff and with no new search, 55 formation energies moved by 0.13 eV, and 39 levels by 0.12 (root mean squares; both about 9% of that gap). Those of charged added O, of two holes and of two trapped electrons moved by up to 0.5. At the same structures, 16 r²SCAN levels differed in VASP by 0.04 eV, and 47 formation energies by 0.08 (root mean squares; 3 and 6% of that gap). From each method's conduction edge, 27 two-electron levels of added O, and of N, F or Cl in an O's place, lay on average 0.60 eV higher in r²SCAN than in the RPA with G₀W₀'s edge, and 0.42 higher in HSE06 (20 and 14% of G₀W₀'s gap). DD-PBE0's and HISS's differed from the RPA's by 2 and 4% of it (root mean squares).", "lab_check": "No energy or level of this defect in an amorphous film was compared with a measurement, so those and their trends with composition are unchecked. We found no sound measured energy of a peroxide of In, Ga or Zn. In crystals, the enthalpies of making Li₂O₂, SrO₂ and BaO₂ from their metals' oxides and O₂ were compared with measured ones, at 298 K and with r²SCAN's harmonic modes. HSE06's were too high by 0.29 eV for each added O (a root mean square; 49% of their size), which misses our bar of 0.2 eV, DD-PBE0's by 49%, HISS's by 41% and r²SCAN's by 27%. HSE06's changes between metals were off by 17% of the measured changes, within our bar of 50%. HSE06's gap of amorphous InGaZnO₄ is 21% under measured ones, and DD-PBE0's and HISS's are 8 to 9% over.", "cell": {"atoms": "In60 Zn12 O102", "side_Å": 13.24, "film's_density_g/cm³": 6.63}, "site": "cell 3, site 105, an O that was chosen beside its cell's widest void, though its defect then led to a lower form of the cell", "cell's_gap_eV": {"r²SCAN": 1.0, "HSE06": 2.0, "DD-PBE0": 2.62, "HISS": 2.9, "HSE06, relaxed": 2.03}, "calculated_static_permittivity_in_the_correction": 15.4, "charges": [{"charge": "0", "starting_structures": "28, of which 6 shared their charge with a band, or had another spin on the molecule", "it_is": "a triplet O₂ molecule", "bonds": ["O–O at 1.227 Å"], "its_anions": [{"atom": "O", "its_metals_(and_how_many_O_each_has)": "In at 2.37 Å (5 O), In at 2.44 Å (4 O)", "Bader_charge_e": -0.25, "spin": 0.68}, {"atom": "O", "its_metals_(and_how_many_O_each_has)": "none", "Bader_charge_e": 0.03, "spin": 0.98}], "from_the_chosen_site_Å": 3.17, "film's_change": {"furthest_move": "O by 1.66 Å", "move_over_0.5_Å": "7 O and 3 In", "bonds_broken": "7 In–O", "bonds_made": "8 In–O"}, "its_own_atoms'_wavenumbers_cm⁻¹": [1403, 283, 202, 187, 164, 150], "formation_energy_eV": {"r²SCAN": 0.66, "HSE06": 1.18, "DD-PBE0": 1.17, "HISS": 1.17, "HSE06, relaxed": 1.11}, "to_add_for_a_free_energy_eV": {"against": "0.2 bar of O₂", "100 °C": 0.66}}, {"charge": "−1", "starting_structures": "14", "it_is": "a superoxide ion", "bonds": ["O–O at 1.330 Å"], "its_anions": [{"atom": "O", "its_metals_(and_how_many_O_each_has)": "In at 2.18 Å (5 O), In at 2.22 Å (4 O)", "Bader_charge_e": -0.53, "spin": 0.31}, {"atom": "O", "its_metals_(and_how_many_O_each_has)": "none", "Bader_charge_e": -0.27, "spin": 0.6}], "from_the_chosen_site_Å": 3.29, "film's_change": {"furthest_move": "O by 1.72 Å", "move_over_0.5_Å": "8 O and 3 In", "bonds_broken": "7 In–O", "bonds_made": "8 In–O"}, "its_own_atoms'_wavenumbers_cm⁻¹": [1137, 456, 256, 219, 201, 162], "highest_filled_Kohn–Sham_level,_where_it's_over_the_valence_edge_and_lies_at_the_defect,_from_the_conduction_edge_eV": {"r²SCAN": -0.02, "HSE06": -1.18, "DD-PBE0": -1.82, "HISS": -2.27, "HSE06, relaxed": -1.05}, "formation_energy_eV": {"r²SCAN": 0.61, "HSE06": 0.84, "DD-PBE0": 0.55, "HISS": 0.27, "HSE06, relaxed": 0.76}, "of_which_the_images'_correction_in_r²SCAN_eV": 0.08, "to_add_for_a_free_energy_eV": {"against": "0.2 bar of O₂"}}, {"charge": "−2", "starting_structures": "40", "it_is": "a peroxide ion", "bonds": ["O–O at 1.486 Å"], "its_anions": [{"atom": "O", "its_metals_(and_how_many_O_each_has)": "In at 2.26 Å (4 O), In at 2.26 Å (5 O), In at 2.51 Å (5 O)", "Bader_charge_e": -0.77}, {"atom": "O", "its_metals_(and_how_many_O_each_has)": "In at 2.13 Å (4 O), In at 2.43 Å (5 O)", "Bader_charge_e": -0.66}], "from_the_chosen_site_Å": 2.26, "film's_change": {"furthest_move": "O by 0.74 Å", "move_over_0.5_Å": "2 O", "bonds_broken": "1 In–O", "bonds_made": "2 In–O"}, "its_own_atoms'_wavenumbers_cm⁻¹": [857, 497, 349, 342, 273, 234], "highest_filled_Kohn–Sham_level,_where_it's_over_the_valence_edge_and_lies_at_the_defect,_from_the_conduction_edge_eV": {"r²SCAN": -0.1, "HSE06": -1.14, "DD-PBE0": -1.77, "HISS": -2.12, "HSE06, relaxed": -1.02}, "formation_energy_eV": {"r²SCAN": 0.82, "HSE06": 1.12, "DD-PBE0": 0.54, "HISS": 0.2, "HSE06, relaxed": 1.03}, "of_which_the_images'_correction_in_r²SCAN_eV": 0.3, "to_add_for_a_free_energy_eV": {"against": "0.2 bar of O₂", "100 °C": 0.76}}], "between_the_charges'_forms_in_r²SCAN_Å": {"0 and −1": 0.2, "0 and −2": 4.3, "−1 and −2": 4.4}, "levels_from_the_conduction_edge_eV": {"(0/−2)": {"r²SCAN": 0.08, "HSE06": -0.03, "DD-PBE0": -0.32, "HISS": -0.49, "HSE06, relaxed": -0.04}, "(0/−1)": {"r²SCAN": -0.05, "HSE06": -0.34, "DD-PBE0": -0.63, "HISS": -0.9, "HSE06, relaxed": -0.35}, "(−1/−2)": {"r²SCAN": 0.21, "HSE06": 0.28, "DD-PBE0": -0.01, "HISS": -0.07, "HSE06, relaxed": 0.27}}, "correlation_energy_U,_the_second_electron's_level_less_the_first's_eV": {"r²SCAN": 0.26, "HSE06": 0.63, "DD-PBE0": 0.62, "HISS": 0.83, "HSE06, relaxed": 0.62}, "stablest_of_these_charges_at_the_conduction_edge,_before_any_hop": {"r²SCAN": "−1", "HSE06": "−1", "DD-PBE0": "−2", "HISS": "−2", "HSE06, relaxed": "−1"}, "those_methods_agree_on_it": false, "notes": ["Adding this defect and undoing it lowered the cell by 0.27 eV in r²SCAN, so the search began again from the lower cell, in which the chosen O may have moved, and all values are counted from that.", "At charge −1, in r²SCAN, the highest filled level lies over the conduction edge or within 0.3 eV of it, so in a larger cell the band may take its electrons.", "At charge −1, the film doesn't go back once the defect is undone, but in r²SCAN stays 0.13 eV over where it began.", "At charge −2, in r²SCAN, the highest filled level lies over the conduction edge or within 0.3 eV of it, so in a larger cell the band may take its electrons."], "note_on_the_runs": "A run of rough relaxations has up to four, with the time of all and the steps of the longest.", "run_times": ["rough r²SCAN relaxations of a search, in our DFT code, 15 runs (174 to 176 atoms): 53 to 3,788 s each on 8 vCPUs (AMD EPYC, AMD EPYC 9755, Intel Xeon).", "rough r²SCAN relaxations of a search, in our DFT code, 46 runs (174 to 176 atoms): 104 to 1,521 s each on 4 vCPUs (AMD EPYC, Intel Xeon).", "relaxations with a learned potential, and not DFT, 4 runs (176 atoms): 7 to 9 s each on one shared H100.", "r²SCAN relaxation and single point, in our DFT code, 5 runs (174 to 176 atoms): 198 to 470 s each on 8 vCPUs (AMD EPYC, AMD EPYC 9755).", "r²SCAN relaxation and single point, in our DFT code (176 atoms): 395 s on 16 vCPUs (AMD EPYC).", "single points in HSE06, DD-PBE0, HISS, with the search for lower states, in our DFT code, 4 runs (174 to 176 atoms): 40 to 255 s each on one H100.", "HSE06 relaxation and single point, in our DFT code, 4 runs (174 to 176 atoms): 23 to 79 s each on one H100.", "r²SCAN force constants by finite differences, in our DFT code, 4 runs (174 to 176 atoms): 253 to 1,858 s each on 8 vCPUs (AMD EPYC, Intel Xeon).", "the molecule O₂ in each method, in our DFT code (2 atoms): 76 s on one H200.", "single points in r²SCAN, HSE06, DD-PBE0, HISS, with the search for lower states, in our DFT code (174 atoms): 132 s on one H100.", "single points in HSE06, with the search for lower states, in our DFT code (174 atoms): 45 s on one H100."]}